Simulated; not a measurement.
{"formula": "IrB", "space_group": "Cmcm", "property": "electron–phonon coupling and superconductivity", "method": {"name": "Harmonic phonons and their coupling to the electrons by linear response in r²SCAN, without spin–orbit coupling, and then the isotropic Eliashberg equations, with an assumed μ* of 0.13, the conventional value (arXiv:cond-mat/9604124), which we take at the phonons' root mean square energy", "program": "dft", "known_error": "In our tests on 39 superconductors it gave 0.3 to 5.5 times the measured transition temperature, and typically 1.3 times, on 20 its λ was typically 1.5 times the value inferred from experiment, and a few metals that hardly superconduct, or don't, got transitions of up to 12 K."}, "notes": ["The mesh of phonons stands for a supercell 12 Å wide. The electrons' smearing of 0.4 eV, with which the phonons were calculated, can hide a weak charge-density wave. For the sums over the Fermi surface, the phonons and their coupling were interpolated onto a much denser mesh.", "With an eighth of the points on the mesh for the Fermi surface, λ comes out within 1%. The full mesh's density of states is within 3% of the converged one. The phonons' own mesh wasn't refined. At q = (0, 0, 0.5), q = (0, 1, 0.5) and q = (0.5, 0.5, 0.5) in the reciprocal axes of the cell that is given, where a distortion would double the primitive cell, the phonons are merely interpolated, so an instability there could be missed.", "Spin–orbit coupling is left out, which may matter with Ir.", "A transition temperature of zero means that none was found down to 0.1 K."], "caution": "The crystal's structure or ground state is in some doubt; see the notes after the results.", "structure": {"cell": {"a": 3.984, "b": 5.853, "c": 3.944}, "sites": [["Ir", "4c", 0, 0.2466, 0.25], ["B", "4c", 0, 0.6057, 0.25]], "relaxed_in": "r²SCAN", "starting_structure": "a calculated one from the Open Quantum Materials Database"}, "values": {"electron_phonon_coupling_lambda": 0.14, "lambda_by_the_element_that_moves": {"Ir": 0.11, "B": 0.03}, "three_lowest_branches_share_of_lambda_percent": 65, "most_strongly_coupled_share_of_the_zone_that_gives_half_of_lambda_percent": 20, "superconducting_temperature_K": 0.0, "superconducting_temperature_at_other_mu_star_K": {"0.10": 0, "0.16": 0}, "superconducting_temperature_anisotropic_K": 0.0, "sommerfeld_coefficient_with_phonon_enhancement_mJ_per_K2_per_mol_of_formula_units": 0.57, "states_of_both_spins_at_fermi_level_per_eV_per_atom": 0.11, "plasma_energy_eV": 3.7, "root_mean_square_fermi_speed_1e6_m_per_s": 0.75, "coupling_weighted_logarithmic_mean_phonon_energy_meV": 16, "coupling_weighted_root_mean_square_phonon_energy_meV": 36, "lambda_times_mean_square_phonon_energy_meV2": 180, "phonon_energy_below_which_half_of_lambda_lies_meV": 13, "highest_phonon_energy_meV": 88}, "ground_state": {"method": "r²SCAN", "program": "dft", "energy_above_hull_meV_per_atom": 0, "magnetic_order": "none"}, "notes_on_the_results": {"notes": ["The remaining notes are on the crystal's structure and ground state.", "Learned potentials relaxed some other structures of this formula and put them higher, and DFT didn't calculate them, so one may still be lower."]}, "run_times": {"this_property": ["r²SCAN single point (4 atoms, 192 k-points): 4 s on 4 vCPUs (AMD EPYC).", "r²SCAN relaxation (4 atoms, 896 k-points, 4 steps): 10 s on 4 vCPUs (AMD EPYC).", "r²SCAN relaxation (4 atoms, 4,608 k-points, 4 steps): 10 s on 16 vCPUs (AMD EPYC).", "r²SCAN DFPT electron–phonon coupling with its ground state, Boltzmann resistivity and Eliashberg equations (4 atoms, 972 k-points, 36-point q-mesh, 18,432-point fine k- and q-mesh): 5.4 min on 60 vCPUs (Intel Xeon).", "Together these used 5.5 vCPU-hours."]}}